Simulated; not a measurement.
{"formula": "CuAlGe", "space_group": "F-43m", "property": "relaxed structure and formation energy", "method": {"name": "r²SCAN", "program": "dft", "known_error": "On alloys and other crystals with few anions or none in our tests, it missed measured formation enthalpies by 0.05 eV per atom and volumes by 1.5% on average. Its competing phases and elements may have used any of our builds. Put on one zero, their energies agreed within 0.13 meV per atom in nine of ten, but about one magnetic run in fifty ended in another state."}, "notes": ["A learned potential took the relaxation's first steps, and DFT finished it. No distortion of lower symmetry was looked for, except any that an order of spins or orbitals brings, so the crystal may be unstable against one.", "The hull is built from a list of measured and predicted phases of these elements, in the same method. Most of those were relaxed by a learned potential and then loosely by DFT, which in a few left the potential's cell as it was.", "In our tests the cohesive energies of 22 transition metals missed by 0.4 eV per atom on average, and a compound carries its elements' errors in proportion.", "The states at the Fermi level are averaged over about 0.1 eV.", "The formation energy is relative to fcc Cu, fcc Al and diamond Ge.", "Our list of phases has no other structure of this formula, so none was compared."], "values": {"formation_energy_eV_per_atom": -0.069, "energy_above_hull_meV_per_atom": 89, "cohesive_energy_eV_per_atom": 3.86, "band_gap_eV": 0.0, "states_at_fermi_level_per_eV_per_atom": 0.23, "unenhanced_sommerfeld_coefficient_mJ_per_K2_per_mol_of_atoms": 0.54, "density_g_per_cm3": 5.71, "volume_Å3_per_atom": 15.8, "magnetic_order": "none", "dimensions_of_bonding": 3, "is_polar": false, "nearest_neighbours_Å": {"Cu–Al": 2.49, "Cu–Ge": 2.49}, "neighbours": {"Cu": "4 Al at 2.49 Å and 4 Ge at 2.49 Å", "Al": "4 Cu at 2.49 Å and 6 Ge at 2.87 Å", "Ge": "4 Cu at 2.49 Å and 6 Al at 2.87 Å"}, "lowest_mixture_of_other_formulas": [{"formula": "CuAl", "space_group": "C2/m", "share_of_atoms": 0.667, "formation_energy_eV_per_atom": -0.238, "structure_is_from": "the Materials Project"}, {"formula": "Ge", "share_of_atoms": 0.333}], "energy_above_that_mixture_meV_per_atom": 89}, "structure": {"cell": {"a": 5.745}, "sites": [["Cu", "4a", 0, 0, 0], ["Al", "4c", 0.25, 0.25, 0.25], ["Ge", "4d", 0.75, 0.75, 0.75]], "relaxed_in": "r²SCAN", "before_relaxation": {"source": "a calculated one from the Alexandria database", "space_group": "F-43m", "cell": {"a": 5.819}, "sites": [["Cu", "4a", 0, 0, 0], ["Al", "4c", 0.25, 0.25, 0.25], ["Ge", "4d", 0.75, 0.75, 0.75]]}}, "notes_on_the_results": {"notes": ["No lower state came from starting with parallel spins."]}, "run_times": {"relaxation_and_ground_state": ["The learned potential PET-MAD, first guess at the structure, which DFT may not use (3 atoms): 14 s on 4 vCPUs (AMD EPYC).", "r²SCAN single point, 4 runs (3 atoms): from 4 s to 6 s (both of those: 9×9×9 k-mesh, spin-polarised, light settings) on 4 vCPUs (AMD EPYC), summing to 21 s.", "r²SCAN relaxation, 2 runs (3 atoms): 8 s (9×9×9 k-mesh, 5 steps) and 12 s (16×16×16 k-mesh, 4 steps) on 4 vCPUs (AMD EPYC).", "r²SCAN single point with band energies (3 atoms, 1,024 k-points, bands at 145 k-points): 7 s on 4 vCPUs (AMD EPYC).", "Together these used 4.1 vCPU-minutes."]}}